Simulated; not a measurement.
{"formula": "Li3Cu4F12", "space_group": "Im-3", "property": "Bader charges", "method": {"name": "r²SCAN, with Bader's analysis of the density", "program": "our DFT code", "known_error": "In our tests on over 100 crystals, our DFT code's and VASP's mean charges of an element differed by 0.01 e in the median, and by about 0.3 e at most, in perchlorates, where our DFT code's match a calculation with all the electrons."}, "notes": ["A Bader charge is not an oxidation state: in a salt it's usually smaller, and in an alloy it also counts how the atoms share the space.", "Our own script averages the atoms' charges, and gives any maximum of the density on a bond between two like atoms of a non-metal or metalloid to those atoms.", "Electrons between the atoms, as in an electride, count as an atom's unless the density has a maximum there.", "The remaining notes are on the crystal's structure and ground state.", "Without a U, r²SCAN can turn an insulating oxide or halide with moments into a metal.", "r²SCAN can give a metal moments that are too large, or that the real one lacks, and can choose the wrong order."], "caution": "The crystal's structure or ground state is in some doubt; see the notes after the results.", "structure": {"cell": {"a": 7.412}, "sites": [["Li", "6b", 0, 0.5, 0.5], ["Cu", "8c", 0.25, 0.25, 0.25], ["F", "24g", 0, 0.1868, 0.3131]], "relaxed_in": "r²SCAN", "starting_structure": "a calculated one from the Alexandria database"}, "values": {"mean_charges_e": {"Li": 0.93, "Cu": 1.53, "F": -0.74}, "mean_basin_volumes_Å3": {"Li": 3.3, "Cu": 8.1, "F": 13.1}}, "ground_state": {"method": "r²SCAN", "program": "our DFT code", "energy_above_hull_meV_per_atom": 37, "magnetic_order": "ferromagnetic", "kind_of_order_is_decided_in_this_method": false}, "notes_on_the_results": {"notes": ["The remaining notes are on the crystal's structure and ground state.", "The magnetic order is undecided, since the lowest states are too close to rank with confidence.", "The Cu ions lie on a symmetry axis and, by a rough count from the net moment, may have their d level partly filled, and no run started from a Jahn–Teller distortion that alternates from ion to ion. So r²SCAN could have missed a gap that needs such a distortion, or an order of the orbitals or charges."]}, "run_times": {"this_property": ["Our DFT code, r²SCAN single point with Bader charges (19 atoms, 8×8×8 k-mesh, spin-polarised): 12 s on 16 vCPUs (AMD EPYC)."]}}